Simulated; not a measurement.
{"formula": "CdBr2·2H2O", "space_group": "C2/m", "property": "Bader charges", "method": {"name": "r²SCAN+rVV10, with Bader's analysis of the density", "program": "our DFT code", "known_error": "In our tests on over 100 crystals, our DFT code's and VASP's mean charges of an element differed by 0.01 e in the median, and by about 0.3 e at most, in perchlorates, where our DFT code's match a calculation with all the electrons."}, "notes": ["A Bader charge is not an oxidation state: in a salt it's usually smaller, and in an alloy it also counts how the atoms share the space.", "Our own script averages the atoms' charges, and gives any maximum of the density on a bond between two like atoms of a non-metal or metalloid to those atoms.", "The remaining notes are on the crystal's structure and ground state.", "The gap in r²SCAN+rVV10 is typically 20 to 30% too narrow, by our tests."], "structure": {"cell": {"a": 7.653, "b": 9.261, "c": 3.924, "beta": 97.02}, "sites": [["Cd", "2a", 0, 0, 0], ["O", "4g", 0, 0.2469, 0], ["H", "8j", 0.0771, 0.3091, 0.1505], ["Br", "4i", 0.2541, 0, 0.5554]], "relaxed_in": "r²SCAN+rVV10", "starting_structure": "a calculated one from the Alexandria database"}, "values": {"mean_charges_e": {"Cd": 1.24, "O": -1.23, "H": 0.61, "Br": -0.61}, "mean_basin_volumes_Å3": {"Cd": 15.8, "O": 19.5, "H": 2.4, "Br": 36.7}}, "ground_state": {"method": "r²SCAN+rVV10", "program": "our DFT code", "energy_above_hull_meV_per_atom": 21, "magnetic_order": "none"}, "run_times": {"this_property": ["Our DFT code, r²SCAN+rVV10 single point with Bader charges (9 atoms, 288 k-points): 35 s on 4 vCPUs (Intel Xeon)."]}}